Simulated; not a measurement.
{"material": "amorphous Si₅₉N₃₆C₅ at 2.618 g/cm³", "nominal_atomic_percent": {"C": 5.0, "N": 36.0, "Si": 59.0}, "how_its_cells_were_made": "Learned potentials (NEPs) cooled 6 melts of about 100 atoms (starting temperature 3400 to 4100 K) at 7.4 to 35 K/ps, at the stated density. Of several coolings of each, the amorphous one of lowest energy was annealed by the learned potential PET-MAD. The amorphous ones were 3 from NEP89 and 3 from the NEP fitted to PBEsol. VASP, in r²SCAN+rVV10 without spin, then relaxed each glass's atoms at 0 K. Springs hindered gas molecules from forming while it was hot. The density is an input. So fast a quench leaves far more dangling bonds than a real film has, and the composition may really crystallise or unmix.", "cell": "Number 5 of 6. One cell's values scatter about the glass's.", "atoms_in_the_cell": {"C": 5, "N": 36, "Si": 59}, "structure": {"method": "A learned potential's quench, last relaxed in r²SCAN+rVV10 by our DFT code.", "cubic_cell_side_angstrom": 11.211, "positions_angstrom": {"C": [[9.74, 1.53, 1.0], [5.01, 5.38, 1.75], [8.5, 0.83, 1.08], [8.57, 8.2, 3.89], [10.44, 7.74, 6.1]], "N": [[9.44, 0.87, 5.84], [10.29, 5.93, 3.73], [3.41, 8.53, 3.38], [7.35, 7.76, 6.46], [10.64, 6.96, 1.22], [7.52, 3.52, 0.68], [5.5, 10.09, 9.7], [3.35, 1.62, 2.79], [1.09, 0.03, 3.26], [6.27, 10.46, 1.1], [7.31, 10.37, 5.53], [9.44, 3.18, 4.02], [9.87, 8.23, 9.99], [10.87, 10.9, 9.85], [5.63, 7.09, 10.66], [5.17, 10.71, 3.55], [7.54, 2.77, 6.37], [6.0, 7.96, 2.39], [3.87, 11.11, 0.75], [6.55, 1.48, 10.26], [7.18, 1.49, 4.08], [5.74, 1.87, 1.84], [7.97, 6.01, 1.97], [0.9, 2.94, 2.64], [1.38, 0.91, 0.64], [8.4, 8.64, 1.1], [10.84, 9.86, 1.09], [5.21, 0.92, 6.06], [0.27, 1.43, 7.8], [7.3, 0.44, 7.89], [8.18, 10.44, 10.26], [10.04, 4.25, 1.47], [3.98, 8.4, 0.6], [8.9, 5.24, 6.15], [0.49, 8.52, 3.61], [9.35, 9.86, 7.7]], "Si": [[9.7, 5.78, 2.11], [0.31, 3.21, 8.14], [8.47, 2.08, 5.03], [5.17, 8.93, 3.61], [5.02, 9.98, 0.16], [8.39, 10.95, 6.75], [1.82, 4.51, 2.25], [6.17, 0.22, 4.76], [6.95, 1.85, 0.66], [0.45, 6.91, 7.47], [9.61, 4.26, 9.19], [2.94, 3.04, 5.95], [7.72, 7.73, 2.41], [0.62, 3.57, 5.86], [4.48, 9.21, 8.54], [5.25, 7.12, 1.13], [9.19, 3.43, 0.21], [2.29, 5.99, 10.46], [7.27, 8.73, 5.0], [6.32, 1.71, 7.19], [8.87, 6.94, 6.77], [9.17, 6.76, 9.17], [4.02, 4.58, 7.35], [5.65, 2.57, 9.26], [4.37, 6.3, 5.83], [8.05, 4.16, 7.27], [3.46, 0.84, 6.41], [6.86, 11.18, 9.48], [2.02, 8.66, 4.54], [10.89, 9.28, 7.05], [1.71, 1.39, 2.35], [1.15, 6.52, 1.2], [10.27, 7.68, 4.26], [5.87, 7.57, 7.32], [9.53, 9.85, 9.42], [0.66, 11.09, 8.45], [6.85, 4.64, 1.9], [6.73, 6.64, 9.4], [2.93, 11.0, 8.56], [6.15, 4.65, 8.47], [3.64, 4.57, 0.71], [10.01, 4.69, 4.89], [10.36, 2.92, 2.5], [11.05, 0.21, 0.29], [1.56, 11.02, 5.03], [11.13, 1.29, 6.08], [0.76, 9.74, 2.39], [7.87, 10.24, 0.77], [2.61, 8.44, 1.79], [3.98, 2.88, 3.88], [3.87, 5.18, 3.39], [9.99, 8.38, 0.53], [4.67, 0.55, 2.17], [3.63, 2.88, 10.32], [2.85, 0.78, 10.89], [2.33, 7.23, 6.27], [3.97, 7.56, 10.15], [2.29, 4.22, 8.95], [6.22, 2.74, 3.29]]}}, "density": {"method": "It's an input.", "g_per_cm3": 2.62}, "pressure": {"method": "The static pressure at that density, in r²SCAN+rVV10 by our DFT code.", "known_error": "It was within 1.5 GPa of VASP's in 19 films. It depends on the quench, and isn't a prediction of a deposited film's stress.", "gpa": -2.7}, "thermal_conductivity": {"method": "Calculated by the harmonic theory of Allen and Feldman, in r²SCAN+rVV10 without spin, by our plane-wave PAW DFT code. That relaxed the cell's atoms again at its volume, to 0.003 eV/Å, and found its force constants by perturbation theory, at 500 eV and the k-point (¼, ¼, ¼). They were interpolated to 4×4×4 wavevectors. The long-ranged forces of the Born charges are left out in this cell, where the filled and empty levels at that k-point, which may be a defect's, lie within 0.5 eV, and the levels there are smeared by 0.05 eV. A mode's diffusivity sums its couplings to the others by the heat flux, and we gave that sum's delta function a Gaussian's standard deviation of 1.4 meV, which is four spacings of the lower half of the modes. The modes have Bose–Einstein statistics, and the structure is frozen at every temperature. Anharmonicity, the long free paths of sound waves, any electrons' heat and a film's interfaces are left out.", "known_error": "It failed its check, and can read far too low. For 17 films of silicon nitride, silicon and carbon at room temperature, it gave a median 0.7 of the measured value, and 0.4 to 1.0 for eight in ten. It told them apart no better than one constant does. Hydrogenated silicon came out at a third of the measured value, and a bulk diamond-like carbon at under a tenth. Three carbon films read 0.8 to 1.5 at room temperature, and 0.4 to 0.9 at 100 K.", "cautions": ["Some of these results are doubtful; see the notes after them."], "at_300_k_w_per_m_k": 0.973, "along_x_y_and_z_at_300_k_w_per_m_k": [1.01, 0.98, 0.926], "by_temperature_w_per_m_k": {"100 K": 0.438, "150 K": 0.659, "200 K": 0.808, "250 K": 0.906, "300 K": 0.973, "400 K": 1.05, "500 K": 1.1, "600 K": 1.12}, "notes_on_the_results": {"cautions": ["In this cell, halving or doubling the Gaussian changes the value at 100 K by 14%."]}}, "run_times": ["r²SCAN+rVV10 relaxation, perturbation theory and Allen–Feldman sums in our DFT code (100 atoms): 598 s on 16 vCPUs (AMD EPYC)."]}